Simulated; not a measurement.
{"formula": "SrMg3Ga", "space_group": "P2_1/m", "property": "surface energy and work function", "of": {"face": "(1 0 -1)", "termination": "Sr, with Mg at 1.00 Å beneath it as cut"}, "method": {"name": "r²SCAN on a slab", "program": "dft", "known_error": "In our r²SCAN tests, work functions were 0.2 eV too low on average and up to 0.7 (37 faces of 16 crystals), and five elements' mean surface energies within 21% of measurement; compounds' are untested."}, "notes": ["The surface stress is rough: in our test on one face of a metal, it went from 0.8 to 1.9 N/m with the mesh and the thickness.", "The cut breaks 28.4 Sr–Mg (3.52 to 4.01 Å), 4.7 Mg–Ga (2.83 Å), 4.7 Mg–Mg (3.34 Å) and 4.7 Sr–Sr (4.15 Å) bonds per nm², for the two new faces together.", "The slab is bare and stoichiometric. A learned potential (PET-OMat) chose its cut and starting positions, from which r²SCAN relaxed it. A reconstruction may have been missed, and no other thickness was tried."], "structure": {"cell": {"a": 7.611, "b": 4.515, "c": 7.995, "beta": 106.48}, "sites": [["Sr", "2e", 0.1949, 0.25, 0.1777], ["Mg", "2e", 0.0952, 0.25, 0.6421], ["Mg", "2e", 0.6517, 0.25, 0.4741], ["Mg", "2e", 0.6507, 0.25, 0.1035], ["Ga", "2e", 0.4774, 0.25, 0.7429]], "relaxed_in": "r²SCAN", "starting_structure": "a calculated one from the Alexandria database", "slab": {"atoms": 30, "thickness_A": 18.7, "surface_cell": {"a": 4.51, "b": 9.34, "gamma": 90.0}}}, "values": {"surface_energy_J_per_m2": 0.74, "work_function_eV": 2.36, "tensile_surface_stress_averaged_over_directions_N_per_m": 0.5, "outer_atoms_move_out_from_slab_middle_A": {"Sr": -0.26}}, "ground_state": {"method": "r²SCAN", "program": "dft", "energy_above_hull_meV_per_atom": 26, "magnetic_order": "none"}, "run_times": {"this_property": ["The learned potential PET-OMat, first guess at the structure, which DFT may not use (10 atoms): 8 s on 4 vCPUs (AMD EPYC).", "The learned potential PET-OMat, screening and relaxations of candidate slabs, 3 runs (at most 112 atoms): from 52 s (1 face) to 3.2 min (12 faces) on 16 vCPUs (AMD EPYC), summing to 5.0 min.", "r²SCAN relaxation in a fixed cell, 3 runs (cell with vacuum, 4 steps): from 25 s (20 atoms, 40 k-points) to 61 s (30 atoms, 32 k-points) on 16 vCPUs (Intel Xeon), summing to 1.9 min.", "r²SCAN single point, 6 runs: from 18 s (10 atoms, 792 k-points) to 68 s (30 atoms, 72 k-points, cell with vacuum) on 16 vCPUs (Intel Xeon), summing to 3.3 min.", "Together these used 2.7 vCPU-hours.", "These runs were for 3 cuts of its faces together."]}}